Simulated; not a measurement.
{"formula": "MnTa2O6", "space_group": "P4_2/mnm", "property": "altermagnetism and spin splitting", "method": {"name": "r²SCAN+U (U = 1.7 eV on Mn)", "program": "dft", "known_error": "Its classing of a given order agreed with a second analysis for all 137 antiferromagnets in our tests, so it is as sure as the calculated order and structure."}, "notes": ["These values belong to the calculated collinear order, which may well not be the real one, and another order would have others.", "In the calculated order, spins are opposed in half of the Mn–Mn pairs at 4.78 Å and in half at 5.75 Å. The real crystal's pattern can be another.", "The values leave out spin–orbit coupling.", "The remaining notes are on the crystal's structure and ground state.", "In our tests on oxides of divalent Mn or Ni, the gap in r²SCAN with a U was mostly too narrow, by up to 1.8 eV.", "r²SCAN+U can choose the wrong magnetic order, or give one to a crystal that really has none."], "values": {"is_altermagnet": false, "largest_spin_moment_within_a_sphere_μB": 4.2, "best_other_order_less_best_altermagnet_meV_per_magnetic_atom": -4.5}, "structure": {"cell": {"a": 4.78, "c": 9.316}, "sites": [["Mn", "2a", 0, 0, 0], ["Ta", "4e", 0, 0, 0.3324], ["O", "4f", 0.315, 0.315, 0], ["O", "8j", 0.2929, 0.2929, 0.3182]], "relaxed_in": "r²SCAN+U (U = 1.7 eV on Mn)", "starting_structure": "a guess, made by putting other elements into another crystal's structure, and relaxing or resizing it with learned potentials"}, "ground_state": {"method": "r²SCAN+U", "program": "dft", "energy_above_hull_meV_per_atom": 10, "magnetic_order": "antiferromagnetic"}, "notes_on_the_results": {"notes": ["It isn't an altermagnet, since a translation takes one spin's atoms to the other's, which makes the two spins' bands the same at every k-point. Of the orders that were searched, the best altermagnet lies 4.5 meV per Mn higher.", "The remaining notes are on the crystal's structure and ground state.", "The crystal's relaxation began in space group P2_1/c with 18 atoms in the primitive cell, and ended within 0.03 Å of the higher symmetry of space group P4_2/mnm.", "The crystal lies 10 meV per atom above another structure of this formula, a measured one (COD 8103683) in space group Pbcn."]}}